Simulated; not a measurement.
{"formula": "Ni4RuPt3", "space_group": "C2/m", "property": "magnetic ground state among collinear orders", "method": {"name": "r²SCAN", "program": "dft", "known_error": "On metals of V to Ni other than oxides and halides in our tests, it told rightly whether a magnet has a net moment or is an antiferromagnet in 82 of 96, made strong magnets' net moments 14% too large on average, and gave moments to 13 of 22 that have no magnetic order. Its competing phases and elements may have used any of our builds. Put on one zero, their energies agreed within 0.13 meV per atom in nine of ten, but about one magnetic run in fifty ended in another state."}, "notes": ["The moments are spins alone, and a site's is that within a sphere whose radius is about 0.4 of its atom's shortest bond.", "A label such as Ni1 counts that element's sites, in the structure's order.", "The values with spin–orbit coupling rest on a further run, with no atom moved and the spins started along c. All the others leave it out.", "Moments that are too large can reverse the polarisation's sign, as they do in iron.", "In our tests r²SCAN made most magnetic metals' net moments too large, a few by over half. A weak moment can be several times too large, and even a large one may not be real.", "The magnetic orders were compared without spin–orbit coupling, which is strong on Ru, and can change which is lowest."], "caution": "Some of these results are doubtful; see the notes after them.", "values": {"magnetic_order": "ferromagnetic", "kind_of_order_is_decided_in_this_method": true, "net_moment_μB_per_formula_unit": 6.2, "magnetisation_T": 0.7, "site_moments_μB": {"Ni1": 0.92, "Ni2": 0.98, "Ru": 1.59, "Pt1": 0.33, "Pt2": 0.38}, "spin_polarisation_at_fermi_level_percent": -57, "with_spin_orbit": {"sizes_of_spin_moments_μB": {"Ni": 0.93, "Ru": 1.58, "Pt": 0.35}, "net_spin_moment_μB_per_formula_unit": 6.14}, "without_it_on_the_same_k_points": {"sizes_of_spin_moments_μB": {"Ni": 0.95, "Ru": 1.61, "Pt": 0.36}, "net_spin_moment_μB_per_formula_unit": 6.26}, "list_of_orders": [{"order": "parallel spins", "energy_meV_per_magnetic_atom": 0}, {"order": "spins opposed in none of the Ni2–Ru pairs at 2.60 Å, none of the Ni1–Ru pairs at 2.61 Å, none of the Ni1–Ni1 pairs at 2.66 Å and all of the Ni2–Ni2 pairs at 2.72 Å", "energy_meV_per_magnetic_atom": 17.2}, {"order": "spins opposed in none of the Ni2–Ru pairs at 2.60 Å, 1/3 of the Ni1–Ru pairs at 2.61 Å, all of the Ni1–Ni1 pairs at 2.66 Å and none of the Ni2–Ni2 pairs at 2.72 Å (0.5 to 0.8 μB on Ni and 1.1 μB on Ru)", "energy_meV_per_magnetic_atom": 34}, {"order": "spins opposed in all of the Ni2–Ru pairs at 2.60 Å, 1/3 of the Ni1–Ru pairs at 2.61 Å, all of the Ni1–Ni1 pairs at 2.66 Å and all of the Ni2–Ni2 pairs at 2.72 Å (0.2 to 0.5 μB on Ni and 0.8 μB on Ru)", "energy_meV_per_magnetic_atom": 47}]}, "structure": {"cell": {"a": 8.132, "b": 3.798, "c": 7.599, "beta": 117.77}, "sites": [["Ni", "4i", 0.2503, 0, 0.8781], ["Ni", "4i", 0.2495, 0, 0.3713], ["Ru", "2a", 0, 0, 0], ["Pt", "2c", 0, 0, 0.5], ["Pt", "4i", 0.4984, 0, 0.754]], "relaxed_in": "r²SCAN", "starting_structure": "a calculated one from the Alexandria database"}, "ground_state": {"method": "r²SCAN", "program": "dft", "energy_above_hull_meV_per_atom": 67}, "notes_on_the_results": {"notes": ["By their coarse meshes of k-points, the list's energies can be several meV off.", "The polarisation is averaged over about 0.1 eV, and is negative since it favours the minority spin.", "This is the lowest state found from 26 collinear starts. The list's distances and energies, per Ni or Ru atom, are from rougher runs with fewer k-points, on the structure relaxed from parallel spins. With the two compared states relaxed and with the full k-points, the best other state lies 14.6 meV per Ni or Ru atom higher. The list leaves out further states, from +42 up."]}}